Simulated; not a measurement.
{"formula": "Bi2Cu2O2TeSe", "space_group": "P4mm", "property": "surface energy and band edges", "of": {"face": "(1 0 1)", "terminations": ["Te, with O at 0.61 Å beneath it as cut", "Se, with Cu at 0.58 Å beneath it as cut"]}, "method": {"name": "r²SCAN on a slab, with HSE06 for the band edges that are marked so", "program": "dft", "known_error": "In our tests on ten faces, ionisation energies were on average 0.4 eV off in HSE06 and 0.8 in r²SCAN, and up to 1.1 and 1.7 too low (MgO), and seven faces' affinities 0.3 and 0.4 eV off on average, and up to 0.9 and 1.2; the surface energy is untested."}, "notes": ["The band edges given are the crystal's own.", "The surface stress is rough: in our test on one face of a metal, it went from 0.8 to 1.9 N/m with the mesh and the thickness.", "The cut breaks 5.0 Bi–O (2.32 to 2.36 Å), 5.0 Bi–Te (3.37 Å), 2.5 Cu–Se (2.48 Å) and 2.5 Cu–Te (2.67 Å) bonds per nm², besides 5.0 Bi–Se (3.31 Å) and 5.0 Cu–Cu (2.81 Å) contacts, for the two new faces together.", "The slab's two sides differ, so its energy and stress are their means, and any pair of numbers is in the order of the terminations.", "The slab is bare and stoichiometric. A learned potential (PET-OMat) chose its cut and starting positions, from which r²SCAN relaxed it, with its middle held. A reconstruction may have been missed.", "The remaining notes are on the crystal's structure and ground state.", "r²SCAN puts Cu's and Ag's filled d levels too high, so such a compound's gap is typically 0.6 to 1.1 eV too narrow, and can close.", "With spin–orbit coupling a gap in r²SCAN is usually too narrow, so it needn't be nearer the real one than the gap without."], "caution": "Some of these results are doubtful; see the notes after them.", "values": {"mean_surface_energy_J_per_m2": 0.52, "ionisation_energy_eV": [4.83, 4.82], "electron_affinity_eV": [4.65, 4.64], "ionisation_energy_hse06_eV": [5.15, 5.1], "electron_affinity_hse06_eV": [4.63, 4.58], "work_function_eV": [4.38, 4.38], "mean_tensile_surface_stress_averaged_over_directions_N_per_m": -0.2, "outer_atoms_move_out_from_slab_middle_A": [{"Te": 0.16}, {"Se": -0.02}]}, "structure": {"cell": {"a": 3.973, "c": 9.343}, "sites": [["Bi", "1a", 0, 0, 0], ["Bi", "1b", 0.5, 0.5, 0.2642], ["Cu", "2c", 0.5, 0, 0.6536], ["O", "2c", 0.5, 0, 0.1286], ["Te", "1a", 0, 0, 0.4628], ["Se", "1b", 0.5, 0.5, 0.8128]], "relaxed_in": "r²SCAN", "starting_structure": "a calculated one from the Open Quantum Materials Database", "slab": {"atoms": 40, "thickness_A": 18.3, "surface_cell": {"a": 3.97, "b": 10.15, "gamma": 90.0}}}, "ground_state": {"method": "r²SCAN", "program": "dft", "energy_above_hull_meV_per_atom": 24, "magnetic_order": "none"}, "notes_on_the_results": {"notes": ["The slab has no gap, because its faces have states of their own or charge passes between them. Moments or a larger reconstruction could open a gap and lower the energy.", "In the slab's middle the Fermi level lies 0.3 eV above the crystal's gap. In a thick crystal, charge would pass between the face and the inside and bend the bands, so the ionisation energy and the affinity may be too high by about as much.", "HSE06 was run on a mesh that is coarse for a slab with no gap, so its band edges are less sure.", "The values leave out spin–orbit coupling, which takes the crystal's gap from 0.18 to 0.00 eV, and can move both band edges. If it inverts the bands, the real face may have states that cross the gap.", "Another cut of this face gives 0.42 J/m², as the mean of its two sides.", "The remaining notes are on the crystal's structure and ground state.", "Spin–orbit coupling takes the ground state's density of states at the Fermi level from 0.00 to 0.03 per eV per atom."]}, "run_times": {"this_property": ["The learned potential PET-OMat, first guess at the structure, which DFT may not use (8 atoms): 11 s on 4 vCPUs (AMD EPYC).", "The learned potential PET-OMat, screening and relaxations of candidate slabs, 3 runs (at most 128 atoms): from 38 s (1 face) to 7.5 min (13 faces) on 16 vCPUs (AMD EPYC), summing to 9.2 min.", "r²SCAN single point, 23 runs: from 16 s (24 atoms, 24 k-points, cell with vacuum) to 6.8 min (96 atoms, 42 k-points, cell with vacuum) on 16 vCPUs (AMD EPYC), summing to 43 min.", "r²SCAN single point, 10 runs: from 15 s (8 atoms, 216 k-points) to 1.7 min (8 atoms, 1,540 k-points) on 4 vCPUs (AMD EPYC), summing to 8.4 min.", "r²SCAN relaxation in a fixed cell, 14 runs (cell with vacuum): from 31 s (24 atoms, 18 k-points, 8 steps) to 14 min (96 atoms, 20 k-points, 9 steps) on 16 vCPUs, summing to 32 min.", "r²SCAN single point with band energies, 3 runs (bands at 21 k-points, cell with vacuum): from 69 s (40 atoms, 24 k-points) to 3.9 min (40 atoms, 84 k-points) on 16 vCPUs (AMD EPYC), summing to 7.7 min.", "r²SCAN single point with band energies, 2 runs (8 atoms, bands at 1 k-point): 10 s (147 k-points) and 10 s (150 k-points) on 4 vCPUs (AMD EPYC).", "HSE06 single point with band energies (8 atoms, 147 k-points, bands at 5 k-points): 24 s on 16 vCPUs (AMD EPYC).", "HSE06 single point (8 atoms, 147 k-points): 32 s on 16 vCPUs (AMD EPYC).", "HSE06 single point with band energies (8 atoms, 147 k-points, bands at 5 k-points): 1.9 min on 16 vCPUs (Intel Xeon).", "HSE06 single point, 5 runs (cell with vacuum): from 83 s (24 atoms, 10 k-points) to 7.9 min (64 atoms, 6 k-points) on 16 vCPUs (AMD EPYC), summing to 16 min.", "Together these used 30 vCPU-hours.", "These runs were for 5 cuts of its faces together."]}}